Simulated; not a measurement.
{"material": "amorphous SiO₂/largely crystalline HfO₂ with an oxide layer of 50% Dy and 50% Gd, at 3.6×10¹⁴ cations/cm²", "family": "thinner and thicker dipole layers between amorphous silica and largely crystalline hafnia", "design": {"dopant": "Dy", "codopant": "Gd", "share": 50, "cations": 4}, "added_cations_1e14_per_cm2": {"Dy": 1.81, "Gd": 1.81}, "method": "Learned potentials made this structure. NEP89 quenched the two films, and PET-MAD relaxed them, and then, with every mass set to 25 u, melted the middle of the stack at 5000 K, held it at 3200 K for 4.5 ps, cooled it to 1400 K in 9 ps and then to 100 K, and relaxed it. r²SCAN in VASP at 420 eV (PAW, Γ point, dipole correction) then relaxed it for up to 12 steps, towards 0.12 eV/Å. Atoms tagged 0 stayed where the potentials put them, and those tagged 2 moved as one body. A threshold shift is the vacuum step of a blank, which is the same stack with a layer of HfO₂, less this stack's. The learned potential is poor for open 4f shells, so it melted Y in place of Dy, and only the DFT relaxation tells the two apart. There Dy is trivalent, with its 4f electrons held in the core, so their levels are left out of the gap. The learned potential is poor for open 4f shells, so it melted Y in place of Gd, and only the DFT relaxation tells the two apart. There Gd is trivalent, with its 4f electrons held in the core, so their levels are left out of the gap. Our DFT code has no PAW file of Eu, Gd or Yb with 4f in the core, so VASP calculated these cells. The undoped ones are our DFT code's. The blank's layer has as many cations as this one. What HSE06 adds to the blank is taken from a blank with eight. No cell was tested for whether bonds still join the silica to the hafnia.", "check_against_measurements": "At this dose the method failed its check. With La, Al and Y, mean shifts from the blank were 0.165 V off, where predicting no shift gives 0.166, though the three came out in the measured order. From the stack with no layer, which wasn't the check's zero, they were 0.05 V off. The measured values were interpolated or scaled from other doses, and the other elements and quantities are unchecked at this one. Measured with Dy alone, in other stacks: about −0.25 V from a 1 nm cap, of which an unknown share reached the interface (Van Elshocht et al., Journal of Vacuum Science and Technology B 27, 209, 2009). Measured with Gd alone, in other stacks: about −0.35 V from a cap of unknown dose, though +0.11 V without the gate's silicon overlayer (Caraveo-Frescas et al., Applied Physics Letters, 2012).", "limits": "There is no silicon channel, gate metal or fixed charge, and the layer was put at the interface by hand. The potentials have no explicit long-range electrostatics. PET-MAD's energies favour large dipoles more than r²SCAN's do, so it probably exaggerates differences between layers. The slab's free faces can set its gap. The melt's height is fixed by an assumed volume for each oxide, which the added thickness mostly repeats.", "note": "This is one small glass. Its step scatters from glass to glass by 0.6 to 1.2 V, depending on the layer, so only the mean of many is a prediction. A state's shares are of its weight inside VASP's PAW spheres, and another division would give other shares.", "caution": "Some of these results are doubtful; see the notes after them.", "zero_of_the_shifts": "The blank only adds HfO₂ to HfO₂, which should shift nothing, yet its vacuum step lies 0.21 ± 0.05 V from that of the stack with no layer, for an unknown cause. So the zero of these shifts is unsure by about that much, and those from the blank were mostly more negative than the measured ones.", "threshold_shift_of_all_cells_V": {"mean": -0.305, "standard_error": 0.072, "cells": 127, "mean_from_the_stack_with_no_layer": -0.09}, "r2SCAN": {"vacuum_step_hafnia_less_silica_eV": -0.999, "slab_gap_eV": 4.396, "highest_filled_state_shares": {"Si": 0.0, "O": 0.92, "Hf": 0.05, "Dy": 0.02, "Gd": 0.01}, "lowest_empty_state_shares": {"Si": 0.0, "O": 0.14, "Hf": 0.86, "Dy": 0.0, "Gd": 0.0}, "threshold_shift_V": -0.182, "largest_force_left_eV_per_angstrom": 0.179, "dopants": {"Dy": {"effective_coordination_number": 5.64, "oxygen_bond_angstrom": 2.257, "share_of_its_oxygens_on_Si": 0.33, "share_of_its_oxygens_on_Hf": 0.75}, "Gd": {"effective_coordination_number": 4.99, "oxygen_bond_angstrom": 2.277, "share_of_its_oxygens_on_Si": 0.3, "share_of_its_oxygens_on_Hf": 0.7}}, "Si_O_Si_bridges": 44, "oxygens_on_one_Si": 9, "O_O_bonds": 0}, "structure_from_the_learned_potentials": {"cell_angstrom": [10.5, 10.5, 28.0], "elements": "Si Si O O O Si O Si Si O O Si O O Si O O O O O O Si O O Si Si Si Si O O O Si O O O O Si O Si O O O O O Si O O O Si O O Si O Si O O Si O O O Si O Si O O O O O Si O Si O O O O Hf O Hf O Hf O O Hf O Hf Hf O O Hf O O O Hf O Hf O Hf O O O Hf O Hf O Hf Hf O Hf O O O O O O O O O O O O Hf O O O O Hf Hf O O Hf O O O Hf Hf Hf O Hf O O Hf O O O Dy O Dy O O O Gd O O Gd", "tags": "0110110001000111101101101011110110011101111111001001001110100000110001002121111122221222211212122111112211122121112121212212121212222122211122111111111111", "positions_angstrom": [[5.265, 9.789, 6.286], [7.556, 5.754, 9.327], [0.606, 9.74, 17.194], [4.364, 3.748, 6.691], [8.576, 5.149, 10.44], [1.364, 4.382, 12.664], [2.082, 4.79, 7.341], [4.171, 7.804, 8.299], [0.012, 1.104, 7.013], [8.881, 7.949, 15.128], [4.382, 6.175, 8.019], [0.307, 8.926, 6.021], [2.952, 1.602, 7.496], [8.635, 0.25, 10.866], [8.727, 9.147, 11.168], [0.034, 2.209, 17.494], [7.148, 6.024, 12.795], [5.263, 8.869, 7.663], [9.665, 2.731, 10.74], [9.78, 8.878, 12.33], [6.665, 4.502, 8.812], [3.802, 8.142, 11.513], [1.811, 2.941, 9.217], [0.81, 10.486, 6.124], [9.647, 8.976, 13.978], [8.231, 9.89, 6.258], [1.916, 7.198, 13.812], [6.587, 7.11, 11.768], [0.642, 3.097, 13.262], [4.913, 3.587, 13.562], [0.596, 0.721, 8.511], [4.28, 3.419, 12.082], [8.121, 2.054, 12.8], [3.448, 6.298, 5.65], [4.139, 8.991, 5.36], [9.139, 4.5, 14.708], [3.157, 0.622, 11.706], [7.136, 2.364, 10.42], [2.056, 1.378, 8.829], [1.608, 5.526, 13.846], [9.239, 8.35, 9.842], [3.673, 9.888, 16.885], [6.572, 6.695, 10.178], [5.162, 3.993, 10.862], [9.94, 4.298, 10.376], [7.384, 10.156, 17.008], [1.498, 8.148, 5.23], [10.365, 4.466, 8.818], [8.417, 1.801, 11.198], [6.758, 9.815, 5.6], [2.825, 8.132, 7.441], [6.066, 3.305, 9.696], [8.307, 6.558, 8.111], [2.994, 7.885, 5.833], [3.834, 8.0, 9.884], [2.604, 0.663, 10.176], [7.964, 1.095, 14.22], [8.932, 0.849, 6.65], [7.305, 8.572, 11.689], [9.318, 9.075, 5.332], [3.603, 5.219, 6.911], [0.397, 2.699, 6.902], [4.455, 2.186, 7.297], [5.073, 0.924, 6.46], [4.293, 1.782, 11.91], [0.474, 4.949, 11.429], [5.297, 2.321, 8.696], [10.45, 8.149, 7.44], [1.056, 3.74, 8.011], [5.038, 7.367, 12.169], [9.045, 8.014, 8.269], [8.076, 9.159, 7.691], [2.156, 5.719, 22.71], [0.332, 7.548, 13.959], [9.152, 5.719, 22.707], [10.012, 6.177, 15.325], [2.512, 7.572, 12.341], [1.964, 3.26, 17.27], [0.246, 10.061, 14.508], [7.27, 0.716, 18.669], [9.145, 2.91, 22.766], [2.15, 0.469, 22.716], [0.403, 1.761, 22.344], [0.407, 0.507, 20.76], [9.029, 3.481, 16.631], [9.158, 9.598, 21.247], [9.156, 0.47, 22.718], [0.402, 3.233, 20.958], [3.904, 7.009, 22.342], [7.702, 2.497, 17.842], [5.743, 4.894, 18.931], [5.653, 8.159, 22.769], [7.704, 5.977, 18.678], [5.649, 0.468, 22.703], [2.23, 8.383, 17.151], [7.411, 0.502, 20.76], [2.154, 4.346, 21.239], [9.22, 4.521, 19.126], [2.031, 7.032, 18.724], [0.524, 4.606, 16.722], [5.687, 3.307, 17.507], [5.607, 9.822, 19.003], [9.149, 4.344, 21.24], [7.39, 5.755, 20.76], [0.284, 5.899, 18.549], [3.943, 0.613, 18.545], [8.768, 5.604, 16.951], [5.647, 4.349, 21.243], [2.156, 2.911, 22.767], [9.292, 7.218, 19.049], [2.154, 8.161, 22.768], [9.141, 1.841, 15.139], [2.303, 1.823, 18.622], [5.546, 1.901, 19.026], [7.408, 8.479, 20.957], [6.435, 1.373, 14.601], [5.649, 5.717, 22.721], [9.156, 10.267, 19.055], [3.892, 0.5, 20.755], [2.162, 2.169, 15.527], [5.654, 9.59, 21.239], [5.646, 2.909, 22.767], [4.144, 7.303, 17.46], [3.905, 8.476, 20.95], [7.05, 7.499, 17.684], [3.899, 1.76, 22.336], [0.749, 1.453, 14.358], [3.901, 3.223, 20.942], [4.53, 1.838, 16.762], [7.403, 7.008, 22.344], [0.407, 8.479, 20.947], [0.408, 5.756, 20.755], [7.396, 3.229, 20.948], [0.578, 0.578, 18.625], [0.406, 7.013, 22.338], [2.155, 9.597, 21.241], [3.908, 5.752, 20.758], [3.706, 5.797, 18.623], [2.262, 9.81, 19.113], [1.989, 4.533, 19.048], [7.399, 1.763, 22.338], [9.159, 8.159, 22.77], [2.632, 7.734, 15.144], [3.786, 4.32, 17.217], [7.138, 4.173, 13.842], [2.81, 4.034, 12.021], [9.069, 8.672, 17.325], [8.297, 10.067, 13.957], [6.84, 3.941, 15.998], [2.272, 0.858, 13.048], [5.632, 8.815, 16.916], [0.413, 7.198, 16.856], [3.926, 9.718, 11.865], [4.301, 1.664, 14.644]]}, "structure_after_r2SCAN": {"cell_angstrom": [10.5, 10.5, 28.0], "elements": "Si Si O O O Si O Si Si O O Si O O Si O O O O O O Si O O Si Si Si Si O O O Si O O O O Si O Si O O O O O Si O O O Si O O Si O Si O O Si O O O Si O Si O O O O O Si O Si O O O O Hf O Hf O Hf O O Hf O Hf Hf O O Hf O O O Hf O Hf O Hf O O O Hf O Hf O Hf Hf O Hf O O O O O O O O O O O O Hf O O O O Hf Hf O O Hf O O O Hf Hf Hf O Hf O O Hf O O O Dy O Dy O O O Gd O O Gd", "tags": "0110110001000111101101101011110110011101111111001001001110100000110001002121111122221222211212122111112211122121112121212212121212222122211122111111111111", "positions_angstrom": [[5.265, 9.789, 6.286], [7.582, 5.74, 9.333], [1.356, 9.939, 16.904], [4.364, 3.748, 6.691], [8.619, 5.142, 10.46], [1.544, 4.421, 12.652], [2.082, 4.79, 7.341], [4.171, 7.804, 8.299], [0.012, 1.104, 7.013], [9.172, 8.007, 14.942], [4.382, 6.175, 8.019], [0.307, 8.926, 6.021], [2.952, 1.602, 7.496], [8.811, 0.295, 10.767], [8.875, 9.21, 11.097], [0.582, 2.176, 16.761], [7.353, 6.226, 12.788], [5.263, 8.869, 7.663], [9.736, 2.786, 10.835], [9.997, 8.945, 12.192], [6.665, 4.502, 8.812], [3.968, 8.222, 11.452], [1.812, 2.944, 9.216], [0.81, 10.486, 6.124], [9.879, 9.08, 13.828], [8.231, 9.89, 6.258], [2.197, 7.305, 13.615], [6.73, 7.24, 11.74], [0.888, 3.112, 13.271], [5.291, 3.509, 13.55], [0.596, 0.721, 8.511], [4.466, 3.42, 12.176], [8.011, 2.016, 12.707], [3.448, 6.298, 5.65], [4.139, 8.991, 5.36], [9.566, 4.648, 14.385], [3.145, 0.635, 11.721], [7.28, 2.318, 10.235], [2.056, 1.378, 8.829], [1.751, 5.661, 13.774], [9.323, 8.334, 9.812], [4.309, 10.25, 16.38], [6.643, 6.722, 10.187], [5.332, 3.92, 10.908], [10.017, 4.327, 10.399], [8.17, 10.457, 16.694], [1.498, 8.148, 5.23], [10.365, 4.466, 8.818], [8.487, 1.806, 11.142], [6.758, 9.815, 5.6], [2.825, 8.132, 7.441], [6.134, 3.264, 9.669], [8.307, 6.558, 8.111], [2.994, 7.885, 5.833], [3.958, 8.059, 9.854], [2.632, 0.688, 10.174], [8.111, 1.088, 14.156], [8.932, 0.849, 6.65], [7.433, 8.697, 11.608], [9.318, 9.075, 5.332], [3.603, 5.219, 6.911], [0.397, 2.699, 6.902], [4.455, 2.186, 7.297], [5.073, 0.924, 6.46], [4.272, 1.796, 12.003], [0.616, 4.95, 11.411], [5.297, 2.321, 8.696], [10.45, 8.149, 7.44], [1.056, 3.74, 8.011], [5.198, 7.509, 12.178], [9.045, 8.014, 8.269], [8.076, 9.159, 7.691], [2.859, 6.038, 22.335], [0.678, 7.79, 13.812], [9.855, 6.038, 22.332], [10.405, 6.316, 15.068], [2.656, 7.534, 12.094], [2.773, 3.543, 16.882], [0.314, 10.182, 14.572], [7.925, 0.994, 18.328], [9.848, 3.229, 22.391], [2.854, 0.788, 22.341], [1.106, 2.08, 21.969], [1.11, 0.826, 20.386], [9.551, 3.644, 16.293], [9.861, 9.917, 20.872], [9.86, 0.789, 22.343], [1.105, 3.552, 20.583], [4.607, 7.328, 21.967], [8.312, 2.811, 17.604], [6.402, 5.191, 18.574], [6.356, 8.478, 22.394], [8.366, 6.294, 18.339], [6.352, 0.788, 22.328], [2.89, 8.596, 16.74], [8.114, 0.821, 20.385], [2.858, 4.666, 20.864], [9.919, 4.809, 18.804], [2.693, 7.326, 18.324], [1.072, 4.725, 16.5], [6.225, 3.616, 17.203], [6.258, 10.154, 18.576], [9.852, 4.663, 20.866], [8.093, 6.074, 20.385], [0.982, 6.104, 18.208], [4.558, 0.897, 18.192], [9.202, 5.724, 16.613], [6.35, 4.668, 20.868], [2.859, 3.23, 22.392], [9.995, 7.455, 18.653], [2.857, 8.48, 22.393], [9.292, 1.983, 14.884], [2.836, 2.14, 18.284], [6.169, 2.159, 18.617], [8.111, 8.798, 20.582], [6.629, 1.058, 14.774], [6.352, 6.036, 22.346], [9.85, 10.548, 18.72], [4.595, 0.819, 20.38], [2.617, 2.39, 15.212], [6.358, 9.909, 20.864], [6.349, 3.228, 22.392], [4.813, 7.708, 17.093], [4.608, 8.794, 20.574], [7.693, 7.858, 17.455], [4.602, 2.079, 21.961], [0.928, 1.564, 14.506], [4.604, 3.542, 20.567], [4.744, 2.344, 16.596], [8.106, 7.327, 21.969], [1.11, 8.798, 20.572], [1.111, 6.075, 20.38], [8.099, 3.548, 20.573], [1.234, 0.845, 18.245], [1.11, 7.332, 21.963], [2.858, 9.916, 20.866], [4.611, 6.071, 20.383], [4.395, 6.186, 18.263], [2.969, 10.135, 18.761], [2.734, 4.845, 18.697], [8.102, 2.082, 21.963], [9.862, 8.478, 22.395], [3.111, 7.902, 14.792], [4.436, 4.789, 16.82], [7.506, 4.285, 13.576], [3.047, 4.169, 12.105], [9.793, 8.945, 17.007], [8.485, 10.095, 13.76], [7.347, 4.03, 15.665], [2.22, 0.744, 13.025], [6.408, 9.152, 16.36], [1.003, 7.348, 16.49], [4.027, 9.785, 11.836], [4.497, 1.391, 14.585]]}, "notes_on_the_results": {"known_limit": "Where our DFT code holds a lanthanide's 4f shell in the core, it uses pslibrary's PAW files with an added f projector. That projector was set by agreement with VASP, so a repeat in VASP isn't wholly independent. "}, "run_times": ["melt and quench of 2 cells with the learned potential PET-MAD, 64 runs (154 atoms): 1,922 to 4,210 s each on 4 vCPUs (AMD EPYC, Intel Xeon).", "r²SCAN relaxation in VASP, 128 runs (154 atoms): 624 to 10,352 s each on 16 vCPUs (AMD EPYC, Intel Xeon).", "HSE06 single point in VASP, 4 runs (154 atoms): 999 to 1,909 s each on 16 vCPUs (AMD EPYC, Intel Xeon)."]}